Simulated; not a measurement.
{"formula": "RbEuIrH6", "space_group": "F-43m", "property": "magnetocrystalline anisotropy and orbital moments", "method": {"name": "r²SCAN with spin–orbit coupling, by second variation with a local stand-in for r²SCAN's exchange–correlation kernel in the spins' response", "program": "dft", "known_error": "We haven't tested its orbital moments against measurements."}, "notes": ["The crystal and its order are cubic, so to second order in the coupling no direction is favoured. The fourth-order constant that is left isn't calculated.", "Orbital moments are means over a site's atoms, within atomic spheres, in second variation, and positive where parallel to the atom's spin.", "The finest k-mesh has 125 points, with 77 empty bands and a smearing of 0.05 eV.", "The remaining notes are on the crystal's structure and ground state.", "r²SCAN can make the volume of a compound of divalent Eu 5% too small.", "r²SCAN puts europium's filled 4f states too high, so the real gap may be much wider than r²SCAN's.", "With spin–orbit coupling a gap in r²SCAN is usually too narrow, so it needn't be nearer the real one than the gap without.", "r²SCAN can choose the wrong magnetic order, or give one to a crystal that really has none."], "structure": {"cell": {"a": 7.87}, "sites": [["Rb", "4a", 0, 0, 0], ["Eu", "4b", 0.5, 0.5, 0.5], ["Ir", "4c", 0.25, 0.25, 0.25], ["H", "24g", 0.0368, 0.25, 0.25]], "relaxed_in": "r²SCAN", "starting_structure": "a calculated one, made by putting other elements into a structure from the Materials Project or the Crystallography Open Database and relaxing it with the learned potential PET-OMat"}, "values": {"anisotropy_constant_MJ_per_m3": null, "spin_magnetisation_T": 0.67, "orbital_moments_μB": {"spins along a": {"Eu": -0.018, "Ir": 0.004}}}, "ground_state": {"method": "r²SCAN", "program": "dft", "energy_above_hull_meV_per_atom": 10, "magnetic_order": "ferromagnetic"}, "notes_on_the_results": {"notes": ["Spin–orbit coupling is added to the collinear state by second variation. In r²SCAN the spin moments within atomic spheres are Eu 6.86 μB. Without spin–orbit coupling, and on a rough k-mesh, the gap is about 0.8 eV."]}, "run_times": {"this_property": ["r²SCAN single point with force-theorem magnetic anisotropy (9 atoms, 5×5×5 k-mesh, spin-polarised): 18 s on 4 vCPUs (Intel Xeon)."]}}